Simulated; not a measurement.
{"formula": "Gd3SiSe2", "space_group": "Immm", "property": "relaxed structure and formation energy", "method": {"name": "r²SCAN+rVV10", "program": "dft"}, "notes": ["A learned potential took the relaxation's first steps, and DFT finished it. No distortion of lower symmetry was looked for, except any that an order of spins or orbitals brings, so the crystal may be unstable against one.", "The hull is built from a list of measured and predicted phases of these elements, in the same method. Most of those were relaxed by a learned potential and then loosely by DFT, which in a few left the potential's cell as it was.", "The states at the Fermi level are averaged over about 0.1 eV.", "A label such as Gd1 counts that element's sites, in the structure's order.", "Our list of phases has no other structure of this formula, so none was compared."], "caution": "Some of these results are doubtful; see the notes after them.", "values": {"formation_energy_eV_per_atom": -1.729, "energy_above_hull_meV_per_atom": 0, "cohesive_energy_eV_per_atom": 5.58, "band_gap_eV": 0.0, "states_at_fermi_level_per_eV_per_atom": 0.31, "unenhanced_sommerfeld_coefficient_mJ_per_K2_per_mol_of_atoms": 0.74, "density_g_per_cm3": 7.31, "volume_Å3_per_atom": 24.9, "magnetic_order": "antiferromagnetic", "kind_of_order_is_decided_in_this_method": true, "net_moment_μB_per_formula_unit": 0.0, "dimensions_of_bonding": 3, "is_polar": false, "nearest_neighbours_Å": {"Gd–Si": 2.86, "Gd–Se": 2.91}, "neighbours": {"Gd1": "2 Si at 2.91 Å and 4 Se at 2.94 Å", "Gd2": "2 Si at 2.86 Å and 4 Se (2 at 2.91 and 2 at 2.98 Å)", "Si": "6 Gd (4 at 2.86 and 2 at 2.91 Å) [octahedron]", "Se": "6 Gd (2 at 2.91, 2 at 2.94 and 2 at 2.98 Å) [SeGd₆ octahedron]"}, "shortest_distances_of_other_pairs_Å": {"Gd–Gd": 3.96}, "lowest_mixture_of_other_formulas": [{"formula": "Gd4SiSe3", "space_group": "I4/mmm", "share_of_atoms": 0.889, "formation_energy_eV_per_atom": -1.83, "structure_is_from": "OQMD"}, {"formula": "GdSi", "space_group": "Cmcm", "share_of_atoms": 0.111, "formation_energy_eV_per_atom": -0.877, "structure_is_by_analogy": true}], "energy_above_that_mixture_meV_per_atom": -6}, "structure": {"cell": {"a": 4.126, "b": 5.817, "c": 12.45}, "sites": [["Gd", "2a", 0, 0, 0], ["Gd", "4i", 0, 0, 0.3412], ["Si", "2d", 0.5, 0, 0.5], ["Se", "4j", 0.5, 0, 0.1687]], "relaxed_in": "r²SCAN+rVV10", "before_relaxation": {"source": "a calculated one, made by putting other elements into a structure from the Materials Project or the Crystallography Open Database and relaxing it with the learned potential PET-OMat", "space_group": "Immm", "cell": {"a": 4.174, "b": 5.86, "c": 12.509}, "sites": [["Gd", "2a", 0, 0, 0], ["Gd", "4i", 0, 0, 0.3415], ["Si", "2d", 0.5, 0, 0.5], ["Se", "4j", 0.5, 0, 0.1685]]}}, "notes_on_the_results": {"notes": ["Through its 4 Se, Gd1 shares edges with 4 Gd, and corners with 12 Gd (Gd–Se–Gd 88 to 179°). Through its 4 Se, Gd2 shares edges with 5 Gd, and corners with 10 Gd (Gd–Se–Gd 88 to 179°). That count leaves out Si.", "The formation energy is relative to ferromagnetic hcp Gd, diamond Si and trigonal Se.", "The GdSi in the mixture lies 13 meV per atom below a measured form, which is in space group Pnma (COD 9007791).", "r²SCAN+rVV10 can choose the wrong magnetic order in a metal."], "on_the_method": {"known_error": "On compounds with a large volume per atom in our tests, it missed measured formation enthalpies by 0.06 eV per atom and volumes by 1.7% on average. Its competing phases and elements may have used any of our builds. Put on one zero, their energies agreed within 0.13 meV per atom in nine of ten, but about one magnetic run in fifty ended in another state."}}, "run_times": {"relaxation_and_ground_state": ["r²SCAN+rVV10 single point, 4 runs (6 atoms, spin-polarised): from 13 s (64 k-points) to 38 s (320 k-points, light settings) on 4 vCPUs (Intel Xeon), summing to 1.8 min.", "r²SCAN+rVV10 single point, 14 runs (spin-polarised): from 8 s (6 atoms, 400 k-points, light settings) to 44 s (12 atoms, 240 k-points, light settings) on 16 vCPUs (Intel Xeon), summing to 4.4 min.", "r²SCAN+rVV10 relaxation, 2 runs (spin-polarised): 7 s (6 atoms, 243 k-points, 5 steps) and 47 s (12 atoms, 288 k-points, 4 steps) on 16 vCPUs.", "r²SCAN+rVV10 single point with band energies (12 atoms, 288 k-points, bands at 232 k-points, spin-polarised): 26 s on 16 vCPUs (AMD EPYC).", "Together these used 99 vCPU-minutes."]}}